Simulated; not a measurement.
{"formula": "YMo6Te8", "space_group": "R-3", "property": "vacancy", "of": {"defect": "Mo vacancy", "charge": 0}, "method": {"name": "r²SCAN+rVV10 supercell, relaxed in a fixed cell", "program": "dft", "known_error": "In 25 pure metals the vacancy's energy was 0.3 eV from the measured one on average and up to 1.1 eV off; no alloy or metallic compound was checked, and of magnetic compounds only two oxides, whose O vacancies were 0.3 and 0.9 eV too high."}, "notes": ["It is in a supercell of 60 atoms that repeats every 12.3 Å.", "The values leave out spin–orbit coupling."], "caution": "Some of these results are doubtful; see the notes after them.", "values": {"formation_energy_with_its_atom_put_in_its_element_eV": 1.89, "the_same_with_no_atom_moved_eV": 2.16, "element_as": "bcc Mo (space group Im-3m)", "change_of_net_moment_muB": 0.0}, "structure": {"cell": {"a": 10.045, "c": 12.57}, "sites": [["Y", "3a", 0, 0, 0], ["Mo", "18f", 0.0135, 0.161, 0.4111], ["Te", "6c", 0, 0, 0.2363], ["Te", "18f", 0.0075, 0.6368, 0.749]], "relaxed_in": "r²SCAN+rVV10", "starting_structure": "a guess, made by putting other elements into another crystal's structure, and relaxing or resizing it with learned potentials"}, "ground_state": {"method": "r²SCAN+rVV10", "program": "dft", "energy_above_hull_meV_per_atom": 45, "magnetic_order": "none"}, "notes_on_the_results": {"notes": ["Relaxing moves the nearest atoms: 4 Mo by 0.01 Å inwards on average; 5 Te by up to 0.20 Å inwards.", "A learned potential (PET-OMat) gave DFT its first guess, and found no other low minimum by pushing the atoms around this vacancy. From the undistorted crystal, DFT reached the same energy.", "The crystal lies above a mixture that has elemental Mo, so Mo's chemical potential in it may be above the element's, which would raise the energy by as much.", "The remaining notes are on the crystal's structure and ground state.", "The ground state's Fermi level lies about 0.2 eV below a gap of about 0.5 eV, with 1 hole between them for every 15 atoms."]}, "run_times": {"this_property": ["The learned potential PET-OMat, relaxations of a supercell with a vacancy (59 atoms, 1 defect position): 27 s on 16 vCPUs (AMD EPYC).", "r²SCAN+rVV10 relaxation in a fixed cell, 3 runs (3×3×3 k-mesh): from 2.6 min (60 atoms, 5 steps) to 7.4 min (59 atoms, 8 steps) on 16 vCPUs (Intel Xeon), summing to 14 min.", "r²SCAN+rVV10 single point, 8 runs: from 12 s (15 atoms, 108 k-points) to 12 min (59 atoms, 3×3×3 k-mesh, spin-polarised) on 16 vCPUs (Intel Xeon), summing to 50 min.", "Together these used 17 vCPU-hours.", "Its runs, timed or not, include those on the perfect crystal, but not any shared ones behind its element's energy."]}}